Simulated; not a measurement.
{"formula": "U2NiSb4", "space_group": "P-4m2", "property": "magnetic ground state among collinear orders", "method": {"name": "r²SCAN+rVV10", "program": "dft", "known_error": "On compounds of Ce, Yb and the actinides in our tests, it told rightly whether a magnet has a net moment or is an antiferromagnet in 29 of 41, and gave moments to 30 of 43 that have no magnetic order. Its competing phases and elements may have used any of our builds. Put on one zero, their energies agreed within 0.13 meV per atom in nine of ten, but about one magnetic run in fifty ended in another state."}, "notes": ["The moments are spins alone, and a site's is that within a sphere whose radius is about 0.4 of its atom's shortest bond.", "A label such as Sb2 counts that element's sites, in the structure's order.", "The values with spin–orbit coupling rest on a further run, with no atom moved and the spins started along c. All the others leave it out. A small change in an actinide's spin doesn't show that the coupling matters little.", "A partly filled 5f shell has several states in r²SCAN, and a calculation can end in one that is up to 0.1 eV per atom above the lowest, with another gap and another ranking of the magnetic orders. In our tests, r²SCAN's volumes for metals with moments on uranium ran from 4% too small to 7% too large.", "The moments on uranium are the spins alone, without the orbital moment, which opposes the spin and is usually as large or larger. The real moments on uranium, and their order, may be quite different, and in many such metals they vanish.", "The fillings of the 5f orbitals in these states weren't compared, so some of the difference between them may not be a coupling of the spins.", "Plain r²SCAN's moments in the antiferromagnetic metals that we tested were about right where the measured ones are large, but 1 to 2 μB too high where those are about 2 μB or less. Plain r²SCAN also gives moments, small or large, to many metals that have no magnetic order.", "DFT can miss strong correlation in the 5f bands of uranium, so the real states at the Fermi level may be quite different."], "caution": "Some of these results are doubtful; see the notes after them.", "values": {"magnetic_order": "antiferromagnetic", "kind_of_order_is_decided_in_this_method": true, "net_moment_μB_per_formula_unit": 0.0, "site_moments_μB": {"U": [2.34, -2.34], "Ni": [0.14, -0.14, 0.0], "Sb2": [0.04, -0.04, 0.0]}, "with_spin_orbit": {"sizes_of_spin_moments_μB": {"U": 2.15}}, "without_it_on_the_same_k_points": {"sizes_of_spin_moments_μB": {"U": 2.34}}, "list_of_orders": [{"order": "the ground state's order (spins opposed in half of the U–U pairs at 4.34 Å, half at 5.21 Å and half at 5.83 Å)", "energy_meV_per_magnetic_atom": -59}, {"order": "spins opposed in all of the U–U pairs at 4.34 Å, half at 5.21 Å and half at 5.83 Å", "energy_meV_per_magnetic_atom": -39}, {"order": "spins opposed in none of the U–U pairs at 4.34 Å, all at 5.21 Å and all at 5.83 Å", "energy_meV_per_magnetic_atom": -27}, {"order": "spins opposed in none of the U–U pairs at 4.34 Å, none at 5.21 Å and all at 5.83 Å", "energy_meV_per_magnetic_atom": -17.7}, {"order": "parallel spins", "energy_meV_per_magnetic_atom": 0}]}, "structure": {"cell": {"a": 4.322, "c": 9.233}, "sites": [["U", "2g", 0, 0.5, 0.232], ["Ni", "1a", 0, 0, 0], ["Sb", "1c", 0.5, 0.5, 0.5], ["Sb", "1d", 0, 0, 0.5], ["Sb", "2g", 0, 0.5, 0.8615]], "relaxed_in": "r²SCAN+rVV10", "starting_structure": "a calculated one from the Materials Project"}, "ground_state": {"method": "r²SCAN+rVV10", "program": "dft", "energy_above_hull_meV_per_atom": 0}, "notes_on_the_results": {"notes": ["By their coarse meshes of k-points, the list's energies can be several meV off.", "Spins are opposed in half of the U–U pairs at 4.32 Å and in half at 5.26 Å.", "This is the lowest state found from eight collinear starts. The list's distances and energies, per U, are from rougher runs with fewer k-points, on the structure relaxed from parallel spins. With the two compared states relaxed and with the full k-points, this state lies 63 meV per U below parallel spins. The list leaves out further states, from −15.1 up."]}}